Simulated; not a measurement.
{"formula": "PbSO4", "space_group": "Pnma", "property": "relaxed structure and ground state", "method": {"name": "SCAN", "program": "VASP 6.6.1", "in_general": "The crystal is relaxed with density functional theory in VASP, a plane-wave PAW code, using SCAN, a meta-GGA functional, with spin. DFT starts from a learned potential's guess (PET-MAD or PET-OMat) where that lies near the starting structure, and from the starting structure too where the guess goes far. A few collinear magnetic orders are tried wherever a moment survives, and the relaxation keeps the starting symmetry unless such an order lowers it. All this is at 0 K, for perfectly ordered crystals, without zero-point energy, spin–orbit coupling, a Hubbard U or long-range dispersion forces. VASP gives the energies, forces and stresses, and our own optimiser moves the atoms and the cell, with the stress corrected for the finite cutoff.", "caveats": ["Spin–orbit coupling, which is left out, may narrow this gap. In our tests on 186 insulators with lead, pooled over methods from PBE and r²SCAN to hybrids and G₀W₀, it took 0.3 eV off the gap in the median, and up to 1.4."]}, "structure": {"cell": {"a": 8.397, "b": 5.4, "c": 6.945}, "sites": [["Pb", "4c", 0.188, 0.25, 0.1667], ["S", "4c", 0.0665, 0.25, 0.6829], ["O", "4c", 0.1998, 0.25, 0.544], ["O", "4c", 0.411, 0.25, 0.911], ["O", "8d", 0.0817, 0.0267, 0.808]], "relaxed_in": "SCAN", "starting_structure": "a measured one from the Crystallography Open Database", "before_relaxation": {"space_group": "Pnma", "cell": {"a": 8.48, "b": 5.398, "c": 6.958}, "sites": [["Pb", "4c", 0.1878, 0.25, 0.1672], ["S", "4c", 0.0638, 0.25, 0.6837], ["O", "4c", 0.1928, 0.25, 0.5474], ["O", "4c", 0.4079, 0.25, 0.9047], ["O", "8d", 0.0809, 0.0253, 0.809]]}}, "values": {"volume_Å3_per_atom": 13.12, "density_g_per_cm3": 6.4, "formation_energy_eV_per_atom": -1.574, "band_gap_eV": 4.56, "least_direct_gap_eV": 4.81, "magnetic_order": "none"}, "measured": ["Measured at an unlisted temperature: a = 8.480 Å, b = 5.398 Å and c = 6.958 Å (Antao, American Mineralogist, 2012; COD 9015524). The relaxed volume is 1.1% smaller. In the measured cell, the relaxed fractional coordinates put every atom within 0.07 Å of its measured place."], "notes_on_the_results": {"notes": ["Relaxed PbSO₄: space group Pnma, 24 atoms in the primitive cell, 13.12 Å³ per atom, 6.40 g/cm³", "Neighbours: Pb has 10 O at 2.58 to 2.98 Å [2 more O at 3.30 Å]. S has 4 O (1 at 1.46, 1 at 1.48 and 2 at 1.49 Å). O1 has 1 S at 1.48 Å and 3 Pb (1 at 2.62 and 2 at 2.98 Å). O2 has 1 S at 1.46 Å and 1 Pb at 2.58 Å (S–O–Pb 163°). O3 has 1 S at 1.49 Å and 3 Pb (1 at 2.63, 1 at 2.72 and 1 at 2.91 Å).", "Formation energy: −1.574 eV per atom, from fcc Pb (space group Fm-3m), orthorhombic S₈ (space group Fddd) and O₂ molecules.", "Magnetism: no moments survive from a start with parallel spins.", "Band gap (SCAN): 4.56 eV, indirect, from a point near k = (0, 0.22, 0) to the zone-boundary point k = (0, 0.5, 0.5). The least direct gap is 4.81 eV, at the zone-boundary point k = (0, 0.5, 0.5). Spin–orbit coupling, which is left out, may narrow this gap. In our tests on 186 insulators with lead, pooled over methods from PBE and r²SCAN to hybrids and G₀W₀, it took 0.3 eV off the gap in the median, and up to 1.4. Here k is in the reciprocal axes of the conventional cell."]}, "run_times": {"this_calculation": ["VASP, SCAN single point (24 atoms, 16 k-points, spin-polarised, light settings): 6.9 min on 4 vCPUs (AMD EPYC).", "The learned potential PET-OMat, finite-difference Hessian to precondition DFT's relaxation, 2 runs (24 atoms): 10 to 13 s each on 4 vCPUs.", "VASP, SCAN relaxation, 2 runs (24 atoms): 12 min (72 k-points, 5 steps) and 19 min (16 k-points, 13 steps) on 16 vCPUs.", "VASP, SCAN single point with band energies (24 atoms, 36 k-points, bands at 93 k-points): 14 min on 16 vCPUs (AMD EPYC).", "Together these used 13 vCPU-hours."]}}